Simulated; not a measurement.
{"formula": "CaGeO3", "space_group": "Pnma", "property": "the elastic constants, and the bulk, shear and Young's moduli", "method": {"name": "small strains, starting from the crystal as relaxed in LDA", "program": "our DFT code", "run_in": "LDA", "as_run": ["Our DFT code strained the relaxed crystal, in LDA."], "in_general": "The cell is strained slightly along each independent direction, its atoms are relaxed, and the elastic constants are read from the stresses, in the ground state's own method and magnetic order. The moduli are Hill's means for a dense polycrystal at 0 K. They say how a perfect crystal gives at first, and nothing of when it yields or breaks. Our DFT code, VASP or ABINIT gives the forces and stresses, and our own scripts fit the constants to them. Outside our DFT code they also relax the atoms, and they correct VASP's stress for its cutoff."}, "notes": ["Our DFT code strained the relaxed crystal, in LDA."], "values": {"bulk_modulus_in_GPa": 203, "shear_modulus_in_GPa": 114, "Young's_modulus_in_GPa": 288}, "structure": {"cell": {"a": 5.249, "b": 7.373, "c": 5.2}, "sites": [["Ca", "4c", 0.0419, 0.25, 0.4909], ["Ge", "4a", 0, 0, 0], ["O", "4c", 0.4853, 0.25, 0.5741], ["O", "8d", 0.2112, 0.5386, 0.7101]], "relaxed_in": "LDA", "starting_structure": "a calculated one from the Materials Project"}, "notes_on_the_results": {"notes": ["Elastic constants in GPa (atoms relaxed under strains of about 1%, x along a and y in the plane of a and b): C₁₁ = 335, C₁₂ = 129, C₁₃ = 128, C₂₂ = 344, C₂₃ = 146, C₃₃ = 340, C₄₄ = 126, C₅₅ = 99.4, C₆₆ = 145.", "A polycrystal, by Hill's mean: bulk modulus 203 GPa, shear modulus 114 GPa, Young's modulus 288 GPa, Poisson's ratio 0.26."]}, "run_times": {"this_calculation": ["Our DFT code, LDA relaxation in a fixed cell for the elastic constants, 6 runs (20 atoms, 96 k-points): from 7 s (4 steps) to 16 s (3 steps) on 16 vCPUs, summing to 65 s.", "Our DFT code, LDA relaxation in a fixed cell for the elastic constants (20 atoms, 96 k-points, 2 steps): 8 s on 4 vCPUs (AMD EPYC).", "Together these used 18 vCPU-minutes."]}}